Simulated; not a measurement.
{"formula": "ScAl3", "space_group": "Pm-3m", "property": "vacancy", "of": {"defect": "Sc vacancy", "charge": 0}, "method": {"name": "r²SCAN supercell, relaxed in a fixed cell", "program": "dft", "known_error": "In 25 pure metals the vacancy's energy was 0.3 eV from the measured one on average and up to 1.1 eV off; no alloy or metallic compound was checked, and of magnetic compounds only two oxides, whose O vacancies were 0.3 and 0.9 eV too high."}, "notes": ["It is in a supercell of 48 atoms that repeats every 10.0 Å.", "In the compound the chemical potential of Sc is at most its element's, and wherever it is lower, the vacancy costs less by as much."], "caution": "The crystal's structure or ground state is in some doubt; see the notes after the results.", "structure": {"cell": {"a": 4.086}, "sites": [["Sc", "1a", 0, 0, 0], ["Al", "3c", 0, 0.5, 0.5]], "relaxed_in": "r²SCAN", "starting_structure": "a calculated one from the Materials Project"}, "values": {"formation_energy_with_its_atom_put_in_its_element_eV": 2.47, "the_same_with_no_atom_moved_eV": 2.69, "element_as": "hcp Sc (space group P6_3/mmc, ferromagnetic in r²SCAN, unlike the real metal; the moments lower it by about 40 meV per atom)", "change_of_net_moment_muB": 0.0}, "ground_state": {"method": "r²SCAN", "program": "dft", "energy_above_hull_meV_per_atom": 0, "magnetic_order": "none"}, "notes_on_the_results": {"notes": ["Relaxing moves the nearest atoms: 12 Al by 0.07 Å inwards on average.", "A learned potential (PET-OMat) gave DFT its first guess, and found no other low minimum by pushing the atoms around this vacancy.", "The remaining notes are on the crystal's structure and ground state.", "Learned potentials relaxed some other structures of this formula and put them higher, and DFT didn't calculate them, so one may still be lower."]}, "run_times": {"this_property": ["The learned potential PET-OMat, relaxations of a supercell with a vacancy (47 atoms, 1 defect position): 30 s on 16 vCPUs (AMD EPYC).", "r²SCAN relaxation in a fixed cell, 2 runs (3×3×3 k-mesh): 16 s (48 atoms, 3 steps) and 17 s (47 atoms, 4 steps) on 16 vCPUs (AMD EPYC).", "r²SCAN single point, 4 runs (47 atoms): from 11 s (3×3×3 k-mesh) to 40 s (192 k-points) on 16 vCPUs (AMD EPYC), summing to 94 s.", "r²SCAN single point, 2 runs (4 atoms): 5 s (324 k-points) and 13 s (2,304 k-points) on 4 vCPUs (AMD EPYC).", "Together these used 43 vCPU-minutes.", "Its runs, timed or not, include those on the perfect crystal, but not any shared ones behind its element's energy."]}}